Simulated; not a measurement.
{"formula": "Na2LiGdBr6", "space_group": "R3", "property": "refractive index and optical absorption", "method": {"name": "r²SCAN+rVV10 by independent particles, moved to HSE06's gap, without excitons, local fields, phonons or spin–orbit coupling", "program": "dft", "known_error": "We have no test on magnets, and in our tests on 54 other crystals with direct gaps over 1.2 eV, it missed the refractive index measured below the gap by 3% on average."}, "notes": ["In a magnet one shift for all transitions is crude, and those within an ion's own shell, which colour many such crystals, are missing. r²SCAN+rVV10 misplaces the f levels of Gd, so the transitions from or to them are unreliable.", "The onsets rest on HSE06's gap, which is too narrow in such halides, and leave out excitons, which lower a real edge and so take back part of that error. In our tests on five, that gap lay from 1.5 eV under the measured edge of absorption to 0.3 above it.", "The remaining notes are on the crystal's structure and ground state.", "The gap of a halide in r²SCAN+rVV10 is typically 25 to 35% too narrow, by our tests.", "r²SCAN+rVV10 can choose the wrong magnetic order, or give one to a crystal that really has none."], "caution": "The crystal's structure or ground state is in some doubt; see the notes after the results.", "values": {"refractive_index_at_long_wavelengths": 1.72, "electronic_permittivity": 2.98, "refractive_index_at_589_nm": 1.75, "birefringence_at_long_wavelengths": 0.0, "birefringence_at_589_nm": 0.001, "abbe_number": 42, "onset_of_direct_absorption_at_1_per_μm_eV": 5.6, "onset_above_band_gap_eV": 0.3, "onset_of_direct_absorption_at_10_per_μm_eV": 6.67, "direct_absorption_at_589_nm_per_μm": 0, "efficiency_of_an_ideal_solar_cell_0.5_μm_thick_by_direct_absorption_percent": 0.0}, "structure": {"cell": {"a": 7.176, "c": 19.301}, "sites": [["Na", "3a", 0, 0, 0], ["Na", "3a", 0, 0, 0.496], ["Li", "3a", 0, 0, 0.1995], ["Gd", "3a", 0, 0, 0.6924], ["Br", "9b", 0.0345, 0.6924, 0.2683], ["Br", "9b", 0.0411, 0.3471, 0.771]], "relaxed_in": "r²SCAN+rVV10", "starting_structure": "a calculated one, made by putting other elements into a structure from the Materials Project or the Crystallography Open Database and relaxing it with the learned potential PET-OMat"}, "ground_state": {"method": "r²SCAN+rVV10", "program": "dft", "energy_above_hull_meV_per_atom": 23, "magnetic_order": "ferromagnetic", "kind_of_order_is_decided_in_this_method": false}, "notes_on_the_results": {"notes": ["Every transition is moved up by 1.93 eV, which makes the least direct gap 5.48 eV, as in HSE06. The band gap in HSE06 is 5.30 eV, and without phonons nothing is absorbed between the two.", "The transition across r²SCAN+rVV10's least direct gap, at Γ, is forbidden or nearly so: its Kane energy 2|p|²/m is under 0.01 eV. The first transition at that point whose mean Kane energy is 1 eV or more lies 1.24 eV higher.", "The polarisations' onsets lie close together: their spread, from where one reaches 1 per μm to where all do, is 0.01 eV.", "Up to 12 eV, the mean ε₂, smoothed by 0.1 eV, has peaks of 0.44 at 5.8 eV, 2.4 at 7.1 eV, 3.2 at 7.9 eV and 4.7 at 10.0 eV.", "The remaining notes are on the crystal's structure and ground state.", "The magnetic order is undecided, since the lowest states are too close to rank with confidence. The spins lie 7.2 Å or more apart and hardly couple, so they would be paramagnetic at all but the lowest temperatures.", "The gap depends on the order: in r²SCAN+rVV10 and on the same k-points, another state, with opposed spins and no net moment, has a gap that is 0.05 eV wider."]}, "run_times": {"this_property": ["HSE06 single point with band energies (10 atoms, 25 k-points, bands at 3 k-points, spin-polarised): 49 s on 16 vCPUs (Intel Xeon).", "r²SCAN+rVV10 single point with independent-particle optics (10 atoms, 162 k-points, 81-point k-mesh for the optics, 108 bands, k·p interpolation between the k-points, spin-polarised): 43 s on 16 vCPUs (Intel Xeon).", "r²SCAN+rVV10 single point with independent-particle optics (10 atoms, 162 k-points, 1 k-point for the optics, 38 empty bands, spin-polarised): 78 s on 16 vCPUs (Intel Xeon).", "Together these used 45 vCPU-minutes."]}}